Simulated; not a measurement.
{"formula": "Ag2In2TeS3", "space_group": "C2", "property": "Seebeck coefficient against doping and temperature", "of": {"carriers": "holes"}, "method": {"name": "Boltzmann equation at a constant relaxation time, on HSE06's bands with spin–orbit coupling, as our own script fitted them to its levels and r²SCAN's", "program": "The DFT code and BoltzTraP2 26.3.1", "known_error": "In our tests on 16 doped crystals with gaps under 1 eV in r²SCAN, it missed 66 measured coefficients by 20 μV/K in the median, and nine in ten by under 70."}, "notes": ["BoltzTraP2 interpolated the bands from 282 k-points that symmetry leaves distinct, and misses further points near the edges by about 1 meV.", "Each mass is that of one parabolic band with as many holes and the same conductivity or Seebeck coefficient.", "The values without an axis are for grains of all orientations side by side. In so low a symmetry the axes are the conductivity's principal ones, which are found anew at each doping and temperature.", "While one sign of carrier conducts, the coefficient depends on how the relaxation time changes with energy, and not on its length. The second set of values has scattering in proportion to the density of states, which in doped crystals missed measurements by more, nearly always falling short, and sometimes had the wrong sign.", "Doping only moves the Fermi level in the static crystal's bands, which is crude at 10²¹ per cm³. Phonon drag and polarons are left out, and whether the crystal can be so doped or so heated isn't calculated.", "The remaining notes are on the crystal's structure and ground state.", "r²SCAN+rVV10 puts Cu's and Ag's filled d levels too high, so such a compound's gap is typically 0.6 to 1.1 eV too narrow, and can close."], "caution": "Some of these results are doubtful; see the notes after them.", "structure": {"cell": {"a": 13.012, "b": 5.93, "c": 6.091, "beta": 116.75}, "sites": [["Ag", "4c", 0.1423, 0, 0.8636], ["In", "4c", 0.1276, 0.4635, 0.3885], ["Te", "2a", 0, 0.7439, 0], ["S", "2b", 0, 0.2295, 0.5], ["S", "4c", 0.2488, 0.2185, 0.2667]], "relaxed_in": "r²SCAN+rVV10", "starting_structure": "a calculated one, made by putting other elements into a structure from the Materials Project or the Crystallography Open Database and relaxing it with the learned potential PET-OMat"}, "values": {"net_doping_per_cm3": [1e+18, 1e+19, 1e+20, 1e+21], "seebeck_coefficient_microvolt_per_K": {"300 K": [466, 278, 140, 77], "600 K": [635, 439, 260, 128], "900 K": [722, 526, 334, 165]}, "seebeck_coefficient_with_scattering_by_density_of_states_microvolt_per_K": {"300 K": [358, 172, 43, -8], "600 K": [497, 301, 125, 18], "900 K": [541, 392, 203, 61]}, "seebeck_coefficient_by_axis_microvolt_per_K": {"best conducting": {"300 K": [438, 251, 122, 83], "600 K": [616, 421, 252, 132], "900 K": [716, 521, 331, 162]}, "second": {"300 K": [493, 303, 150, 72], "600 K": [644, 447, 263, 126], "900 K": [725, 530, 336, 168]}, "third": {"300 K": [489, 300, 152, 74], "600 K": [650, 453, 267, 127], "900 K": [724, 528, 334, 165]}}, "conductivity_over_relaxation_time_1e18_per_ohm_m_s": {"300 K": [0.037, 0.35, 2.8, 19], "600 K": [0.024, 0.24, 2.2, 16], "900 K": [0.017, 0.17, 1.6, 13]}, "conductivity_over_relaxation_time_by_axis_1e18_per_ohm_m_s": {"best conducting": {"300 K": [0.052, 0.48, 3.2, 22], "600 K": [0.028, 0.27, 2.4, 18], "900 K": [0.018, 0.18, 1.8, 14]}, "second": {"300 K": [0.03, 0.29, 2.8, 18], "600 K": [0.022, 0.22, 2.1, 15], "900 K": [0.016, 0.16, 1.6, 13]}, "third": {"300 K": [0.028, 0.27, 2.5, 16], "600 K": [0.021, 0.21, 2.0, 14], "900 K": [0.016, 0.16, 1.5, 12]}}, "undoped_seebeck_coefficient_microvolt_per_K": {"900 K": -597}, "undoped_seebeck_coefficient_with_scattering_by_density_of_states_microvolt_per_K": {"900 K": -714}, "undoped_seebeck_coefficient_by_axis_microvolt_per_K": {"best conducting": {"900 K": -600}, "second": {"900 K": -607}, "third": {"900 K": -583}}, "undoped_conductivity_over_relaxation_time_1e18_per_ohm_m_s": {"900 K": 0.0019}, "undoped_conductivity_over_relaxation_time_by_axis_1e18_per_ohm_m_s": {"best conducting": {"900 K": 0.002}, "second": {"900 K": 0.0019}, "third": {"900 K": 0.0018}}, "undoped_carriers_of_each_sign_per_cm3": {"900 K": 1.1e+16}, "fermi_level_below_the_valence_band_top_eV": {"300 K": [-0.07, -0.01, 0.08, 0.22], "600 K": [-0.23, -0.11, 0.02, 0.18], "900 K": [-0.43, -0.25, -0.07, 0.14]}, "conductivity_mass_in_electron_masses": {"300 K": [0.77, 0.81, 1.0, 1.5], "600 K": [1.2, 1.2, 1.3, 1.8], "900 K": [1.7, 1.7, 1.8, 2.2]}, "seebeck_mass_in_electron_masses": {"300 K": [0.81, 0.86, 1.2, 2.6], "600 K": [1.5, 1.5, 1.7, 2.5], "900 K": [2.0, 2.0, 2.1, 2.3]}, "highest_power_factor_over_relaxation_time_1e10_W_per_m_K2_s": {"300 K": 11, "600 K": 26, "900 K": 35}, "doping_at_that_power_factor_per_cm3": {"300 K": 1e+21, "600 K": 1e+21, "900 K": 1e+21}, "seebeck_coefficient_at_that_power_factor_microvolt_per_K": {"300 K": 77, "600 K": 130, "900 K": 165}, "with_a_coefficient_of_at_least_100_microvolt_per_K": {"highest_power_factor_over_relaxation_time_1e10_W_per_m_K2_s": {"300 K": 8.0}, "doping_at_that_power_factor_per_cm3": {"300 K": 3e+20}, "seebeck_coefficient_at_that_power_factor_microvolt_per_K": {"300 K": 100}}, "gap_of_these_bands_eV": 1.29}, "ground_state": {"method": "r²SCAN+rVV10", "program": "dft", "energy_above_hull_meV_per_atom": 43, "magnetic_order": "none"}, "notes_on_the_results": {"notes": ["The bands are r²SCAN's, corrected by a fit to HSE06's own levels at 52 k-points. Near the edges the fit misses a point that is left out of it by about 3 meV, on average.", "The bands have a gap of 1.29 eV, against a gap of 0.74 eV in r²SCAN with spin–orbit coupling.", "Within 0.3 eV of their top, the valence bands have maxima at Γ (one valley), at Γ (one valley, 0.12 eV lower) and at the zone-boundary point k = (0.5, 0.5, −0.5) (2 valleys, 0.24 eV lower). Here k is in the reciprocal axes of the conventional cell. Valleys with a barrier of under 15 meV between them count as one.", "At 900 K and light doping, the undoped crystal's own electrons and holes shrink the second set's values, which then hang on the gap.", "The undoped values hang on the gap, and the coefficient above all on the assumption that electrons and holes have the same relaxation time. At 900 K they hold only for a perfect crystal, since a real one's defects can outnumber so few carriers. At 300 and 600 K the gap is too wide for the sums to give them.", "The highest power factor is sought among the dopings of 10¹⁷ to 10²¹ per cm³ that give the coefficient the carriers' own sign, and leave the Fermi level within 0.5 eV of the gap. At 300 and 900 K it is still rising at one of those limits. At 300 K its coefficient is under 100 μV/K in size, so the carriers' own conduction of heat would leave a poor thermoelectric."]}, "run_times": {"this_property": ["r²SCAN single point, 2 runs (8 atoms): 10 s (48 k-points) and 23 s (200 k-points) on 4 vCPUs (AMD EPYC).", "r²SCAN single point with band energies (8 atoms, 120 k-points, bands at 194 k-points): 15 s on 16 vCPUs (AMD EPYC).", "r²SCAN single point with band energies (8 atoms, 120 k-points, bands at 5 k-points): 16 s on 4 vCPUs (AMD EPYC).", "r²SCAN+SOC single point with band energies, 8 runs (8 atoms, 96 k-points): from 15 s (bands at 7 k-points) to 44 s (bands at 92 k-points) on 16 vCPUs (AMD EPYC), summing to 3.5 min.", "Gaussian-process model of a hybrid's correction to the bands, 3 runs: 2 s each on 4 vCPUs (Intel Xeon), summing to 6 s.", "HSE06+SOC single point with band energies, 2 runs (8 atoms, 16 k-points, light settings): 4.0 min (bands at 20 k-points) and 4.6 min (bands at 25 k-points) on 16 vCPUs (AMD EPYC).", "BoltzTraP2, band interpolation and Boltzmann transport (8 atoms, 8 bands, 282 irreducible k-points): 17 s on 4 vCPUs (Intel Xeon).", "BoltzTraP2, band interpolation and search for valleys (8 atoms, 8 bands, 282 irreducible k-points): 17 s on 4 vCPUs (Intel Xeon).", "Together these used 3.4 vCPU-hours."]}}